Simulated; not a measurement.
{"formula": "Pd6Au5Te", "space_group": "Immm", "property": "electric field gradients and quadrupole couplings", "method": {"name": "r²SCAN", "program": "our DFT code", "known_error": "These runs use's own PAW data, which differ from the ground state's."}, "notes": ["The gradients are for atoms at rest. Vzz is the tensor's principal value of largest size. A coupling is the size of eQVzz/h, for the isotope's tabulated quadrupole moment Q (Stone, IAEA, INDC(NDS)-0833, 2021). A site's number counts its element's sites in the structure's order.", "Spin–orbit coupling is left out, which can move the gradients at and beside Au and Te. In our tests it moved some heavy elements' by next to nothing, and Bi's in Bi₂Se₃ by over half."], "caution": "Some of these results are doubtful; see the notes after them.", "values": {"sites": {"Pd1": {"Vzz_1e21_V_per_m2": -4.3, "asymmetry": 0.37, "isotope": "105Pd", "quadrupole_coupling_size_MHz": 68.6, "highest_NQR_line_MHz": 20.0}, "Pd2": {"Vzz_1e21_V_per_m2": 4.76, "asymmetry": 0.02, "isotope": "105Pd", "quadrupole_coupling_size_MHz": 75.9, "highest_NQR_line_MHz": 22.8}, "Au1": {"Vzz_1e21_V_per_m2": 4.88, "asymmetry": 0.99, "isotope": "197Au", "quadrupole_coupling_size_MHz": 64.5, "highest_NQR_line_MHz": 37.2}, "Au2": {"Vzz_1e21_V_per_m2": 2.68, "asymmetry": 0.12, "Vzz_axis": "along b", "isotope": "197Au", "quadrupole_coupling_size_MHz": 35.4, "highest_NQR_line_MHz": 17.7}, "Au3": {"Vzz_1e21_V_per_m2": 6.01, "asymmetry": 0.61, "Vzz_axis": "along c", "isotope": "197Au", "quadrupole_coupling_size_MHz": 79.5, "highest_NQR_line_MHz": 42.2}, "Te": {"Vzz_1e21_V_per_m2": -7.35, "asymmetry": 0.77}}}, "structure": {"cell": {"a": 4.338, "b": 7.218, "c": 12.78}, "sites": [["Pd", "4g", 0, 0.2742, 0], ["Pd", "8l", 0, 0.2346, 0.3411], ["Au", "2b", 0, 0.5, 0.5], ["Au", "4i", 0, 0, 0.1587], ["Au", "4j", 0.5, 0, 0.3097], ["Te", "2c", 0.5, 0.5, 0]], "relaxed_in": "r²SCAN", "starting_structure": "a calculated one from the Alexandria database"}, "ground_state": {"method": "r²SCAN", "program": "our DFT code", "energy_above_hull_meV_per_atom": 14, "magnetic_order": "none"}, "notes_on_the_results": {"notes": ["By Löwdin's projections in our DFT code, Au1's d orbitals hold 9.75 electrons, and dxy + dx²−y² − (dxz + dyz)/2 − dz² is +0.02, with z along the axis of Vzz; Au2's d orbitals hold 9.78 electrons, and dxy + dx²−y² − (dxz + dyz)/2 − dz² is −0.01, with z along the axis of Vzz; Au3's d orbitals hold 9.76 electrons, and dxy + dx²−y² − (dxz + dyz)/2 − dz² is 0.00, with z along the axis of Vzz. These counts move charge from anions to cations, so they compare only between sites with like neighbours, and to about 0.03 electron. A positive imbalance makes Vzz more positive, but uneven p orbitals, which aren't counted, often outweigh it.", "The gradient at Pd1 and Pd2 is what is left of large parts that cancel. In our repeats of gradients over 0.3 × 10²¹ V/m² that passed our other checks, our DFT code's and VASP's sizes differed by over a quarter at 3 of 36 sites of Pd.", "The gradient at Au1, Au2 and Au3 is less sure than the known error says. Those of linear gold(I) were 11 to 38% too small, and those of square-planar gold(III) up to 1.9 mm/s off, most of all where the measured one is near zero.", "At Pd1, Pd2 and Te, a coarser mesh of k-points may change the gradient by up to a quarter, or by 0.04 × 10²¹ V/m² where it is small.", "Where the asymmetry is near 1, Vzz's sign and axis say little."]}, "run_times": {"this_property": ["Our DFT code, r²SCAN single point with electric field gradients (12 atoms, 960 k-points): 2.4 min on 4 vCPUs (Intel Xeon).", "Our DFT code, r²SCAN single point with electric field gradients on a coarser k-mesh as a check (12 atoms, 480 k-points): 94 s on 4 vCPUs (Intel Xeon).", "Our DFT code, r²SCAN single point (12 atoms, 480 k-points): 40 s on 16 vCPUs (Intel Xeon).", "Together these used 26 vCPU-minutes."]}}